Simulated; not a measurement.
{"formula": "K2ThCl8", "space_group": "C2/m", "property": "spin–orbit splittings at the band edges", "method": {"name": "r²SCAN with spin–orbit coupling", "program": "dft", "known_error": "In our tests on 11 semiconductors with no atom heavier than tellurium, r²SCAN's split-off energies were typically 5% under the measured ones (in Carrier and Wei, arXiv:cond-mat/0403409), while its gaps are usually too narrow, and its spin splittings have had only one test against measurement (Sakano et al., arXiv:1205.3005)."}, "notes": ["The bands, and so the gap, were made self-consistent with spin–orbit coupling, with no atom moved.", "The crystal has an inversion, which with time reversal keeps every level twofold, so no band's spins are split.", "Coordinates of k are in the reciprocal axes of the conventional cell.", "The remaining notes are on the crystal's structure and ground state.", "The gap of a halide in r²SCAN+rVV10 is typically 25 to 35% too narrow, by our tests."], "structure": {"cell": {"a": 11.21, "b": 9.184, "c": 7.962, "beta": 115.53}, "sites": [["K", "4i", 0.2668, 0, 0.62], ["Th", "2a", 0, 0, 0], ["Cl", "4i", 0.2346, 0, 0.9823], ["Cl", "4i", 0.4266, 0, 0.3661], ["Cl", "8j", 0.0915, 0.1979, 0.2759]], "relaxed_in": "r²SCAN+rVV10", "starting_structure": "a calculated one from the Alexandria database"}, "values": {"r²SCAN_gap_without_the_coupling_eV": 3.26, "r²SCAN_gap_with_the_coupling_eV": 3.25, "valence_top_at": "zone-boundary point k = (0, 0, 0.5)", "conduction_bottom_at": "zone-boundary point k = (0, 0, 0.5)", "valence_spin_splitting_meV": 0, "valence_spin_splitting_coefficient_α_eV_Å": 0, "conduction_spin_splitting_meV": 0, "conduction_spin_splitting_coefficient_α_eV_Å": 0}, "ground_state": {"method": "r²SCAN+rVV10", "program": "dft", "energy_above_hull_meV_per_atom": 68, "magnetic_order": "none"}, "notes_on_the_results": {"notes": ["Without the coupling, neither edge is a threefold level that lies clear of the other bands, so no split-off energy is given."]}, "run_times": {"this_property": ["r²SCAN single point, 2 runs (11 atoms): 5 s (36 k-points) and 17 s (100 k-points) on 4 vCPUs.", "r²SCAN single point with band energies (11 atoms, 36 k-points, bands at 62 k-points): 7 s on 16 vCPUs (AMD EPYC).", "r²SCAN single point with band energies (11 atoms, 36 k-points, bands at 5 k-points): 6 s on 4 vCPUs (AMD EPYC).", "r²SCAN+SOC single point with band energies (11 atoms, 36 k-points, with a search for the band edges over many further k-points): 10 s on 16 vCPUs (AMD EPYC).", "Together these used 6.4 vCPU-minutes."]}}